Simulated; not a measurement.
{"formula": "BaTiO3", "space_group": "R3m", "property": "a calculation that gave no result", "of": {"calculation": "a search for hops in a learned potential", "settings": {"ion": "Ba", "by": "interstitial"}}, "method": {"name": "a search for hops in a learned potential, for the crystal as relaxed in r²SCAN", "program": "UPET 0.3.1, and the DFT code"}, "notes": ["The remaining notes are on the crystal's structure and ground state.", "The gap in r²SCAN is typically 20 to 30% too narrow, by our tests."], "structure": {"cell": {"a": 5.68, "c": 6.994}, "sites": [["Ba", "3a", 0, 0, 0], ["Ti", "3a", 0, 0, 0.4866], ["O", "9b", 0.1635, 0.8365, 0.3496]], "relaxed_in": "r²SCAN", "starting_structure": "a measured one from the Crystallography Open Database"}, "ground_state": {"method": "r²SCAN", "program": "dft", "energy_above_hull_meV_per_atom": 0, "magnetic_order": "none"}, "notes_on_the_results": {"notes": ["No barrier is given for interstitial Ba, since the search in the learned potential failed to reach the saddle of a hop that may decide the barrier, and a second search, in PET-OMat, gave no sound path either. So DFT had no sound path to calculate. The search ran in the learned potential PET-MAD, in a supercell of 45 atoms that repeats every 9.0 Å, with the crystal's lattice held. The interstitial and its saddles were then relaxed again in a cell of 315 atoms (16.6 Å), whose energies are given. The potential has no notion of charge. The interstitial can rest in several forms. Form A is a pair of Ba atoms 2.66 Å apart that share one Ba site. Form B, which is 0.04 eV higher, is at (0.40, 0.11, 0.11), with 4 O at 2.22 to 2.59 Å and 2 Ti at 2.77 Å (1 atom of O has moved 1.0 Å). Energies are counted from the interstitial's lowest form. The interstitial's lowest hop is one from form A to form A, in which the interstitial only turns in place, 2 atoms moving by 1.58 and 1.47 Å, with its saddle at 0.85 eV (0.48 in the smaller cell). Of 9 candidate hops, 1 was followed to a saddle. Halfway along, and roughly relaxed by the potential in the smaller cell, 2 hops whose saddles weren't reached lie at 0.08 eV (though its saddle is probably over 0.17) and 0.18 eV. The search broke down there, so that is no result. The search was then repeated with PET-OMat as the potential. As the potential relaxes them, without DFT, the hops that it followed to a saddle cross the crystal along ⟨−1 1 1⟩ at 0.10 eV, which is at best an upper limit. That figure doesn't count as a value. Halfway along, and roughly relaxed by the potential in the smaller cell, 2 hops whose saddles weren't reached lie at 0.04 eV and 0.16 eV. The search broke down there, so that is no result. Every barrier, place, length and energy here, but the perfect crystal's, comes from structures that the learned potential relaxed and DFT didn't. Fixed settings of the search for hops, unless a run says otherwise: BFGS relaxes the defect's forms to 0.015 eV/Å or for 150 steps, whichever comes first. A band starts with 5 to 9 images between its ends, and has springs of 1 eV/Å² and the improved tangent. FIRE moves it to 0.3 eV/Å or for 25 steps, and then, with its top image climbing and looser limits for the others, to 0.04 eV/Å or for 80 steps. A band that passes a resting place is split there. A top image that hasn't settled is then moved on its own, by BFGS. A hop is given up if its ends relax to other places, if over 0.12 eV/Å is left on its top image, or if an atom jumps over 2.2 Å between images. In a larger cell BFGS relaxes each form and saddle to 0.01 eV/Å or for 110 steps, with a saddle kept from moving along its band. Any band still running 120 minutes into the search is stopped, and so is any relaxation at 180 minutes. Within one search, any second potential only recalculates the energies, with no atom moved, and its figures aren't given here."]}, "run_times": {"this_calculation": ["The learned potential PET-MAD, relaxations and nudged elastic bands for an interstitial's hops (46 atoms, at least 1 path, minima and saddles relaxed again with 316 atoms): 9.7 min on 16 vCPUs (AMD EPYC).", "The learned potential PET-OMat, relaxations and nudged elastic bands for an interstitial's hops (46 atoms, at least 8 paths, minima and saddles relaxed again with 316 atoms): 7.0 min on 16 vCPUs (AMD EPYC).", "Together these used 4.4 vCPU-hours."]}}